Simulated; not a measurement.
{"formula": "AgBi2RuO6", "space_group": "R3", "property": "band gap", "method": {"name": "HSE06, without phonons or spin–orbit coupling", "program": "dft", "known_error": "In our one test on a magnet of a 4d or 5d metal HSE06's gap was about 2 eV wider than the measured one, and in 44 magnetic insulators of 3d metals it missed by 0.7 eV on average."}, "notes": ["Whether the gap is direct is judged in the zone of the magnetic cell, which is twice as large as the crystal's primitive cell and folds its bands.", "Spin–orbit coupling, which is left out, may change this gap.", "The remaining notes are on the crystal's structure and ground state.", "The magnetic orders were compared without spin–orbit coupling, which is strong on Ru, and can change which is lowest.", "r²SCAN can choose the wrong magnetic order, or give one to a crystal that really has none."], "caution": "The crystal's structure or ground state is in some doubt; see the notes after the results.", "values": {"band_gap_eV": 1.68, "gap_type": "indirect", "least_direct_gap_eV": 1.75, "band_gap_with_spin_orbit_eV": null}, "structure": {"cell": {"a": 5.834, "c": 14.26}, "sites": [["Ag", "3a", 0, 0, 0], ["Bi", "3a", 0, 0, 0.2371], ["Bi", "3a", 0, 0, 0.7505], ["Ru", "3a", 0, 0, 0.5366], ["O", "9b", 0.0736, 0.3526, 0.1357], ["O", "9b", 0.0718, 0.6602, 0.2946]], "relaxed_in": "r²SCAN", "starting_structure": "a calculated one from the Alexandria database"}, "ground_state": {"method": "r²SCAN", "program": "dft", "energy_above_hull_meV_per_atom": 47, "band_gap_eV": 0.75, "band_gap_with_spin_orbit_eV": 0.61, "magnetic_order": "antiferromagnetic"}, "notes_on_the_results": {"notes": ["HSE06 with spin–orbit coupling isn't set up here for magnets. The change that the coupling makes in r²SCAN would leave a gap of 1.54 eV, but what it does to this partly filled shell there needn't hold in HSE06.", "The remaining notes are on the crystal's structure and ground state.", "A non-collinear magnetic order, of which none was calculated, is likely to be lower.", "In its magnetic order, a distortion strains the crystal by up to 1.7% and shifts atoms by up to 0.06 Å, which is averaged out in the structure that is given."]}, "run_times": {"this_property": ["HSE06 single point with band energies (20 atoms, 24 k-points, bands at 9 k-points, spin-polarised): 2.6 min on 16 vCPUs (AMD EPYC)."]}}